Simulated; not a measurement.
{"formula": "Na3PbIn3Br8", "space_group": "R-3m", "property": "relaxed structure and formation energy", "method": {"name": "r²SCAN+rVV10", "program": "dft"}, "notes": ["A learned potential took the relaxation's first steps, and DFT finished it. No distortion of lower symmetry was looked for, except any that an order of spins or orbitals brings, so the crystal may be unstable against one.", "The values with spin–orbit coupling rest on a further run, with no atom moved. All the others leave it out. In our tests on four compounds of Pb, formation energies lay 0.12 eV per atom below measured enthalpies on average without the coupling, and 0.03 below with it.", "The hull is built from a list of measured and predicted phases of these elements, in the same method. Most of those were relaxed by a learned potential and then loosely by DFT, which in a few left the potential's cell as it was.", "Without spin–orbit coupling, which lowers free atoms of Tl, Pb, Bi and Po, the cohesive energy is too high.", "A label such as Br1 counts that element's sites, in the structure's order.", "The formation energy is relative to bcc Na, fcc Pb, fcc In and solid Br₂.", "Our list of phases has no other structure of this formula, so none was compared.", "Without spin–orbit coupling, the gap in r²SCAN+rVV10 of a halide of Tl or Pb is typically about 10% too narrow."], "values": {"formation_energy_eV_per_atom": -1.177, "energy_above_hull_meV_per_atom": 53, "cohesive_energy_eV_per_atom": 2.93, "band_gap_eV": 2.43, "gap_is_direct": false, "least_direct_gap_eV": 3.08, "density_g_per_cm3": 4.32, "volume_Å3_per_atom": 32.27, "magnetic_order": "none", "formation_energy_with_spin_orbit_eV_per_atom": -1.153, "band_gap_with_spin_orbit_eV": 2.34, "least_direct_gap_with_spin_orbit_eV": 2.72, "dimensions_of_bonding": 3, "is_polar": false, "nearest_neighbours_Å": {"Na–Br": 2.96, "Pb–Br": 3.03, "In–Br": 3.29}, "neighbours": {"Na": "6 Br (4 at 2.96 and 2 at 2.97 Å) [NaBr₆ octahedron]", "Pb": "6 Br at 3.03 Å [PbBr₆ octahedron]", "In": "6 Br at 3.29 Å [InBr₆ octahedron, angles 81 to 99°]", "Br1": "3 Na at 2.97 Å and 3 In at 3.29 Å", "Br2": "2 Na at 2.96 Å, 1 Pb at 3.03 Å and 2 In at 3.29 Å"}, "lowest_mixture_of_other_formulas": [{"formula": "NaBr", "space_group": "Fm-3m", "share_of_atoms": 0.4, "formation_energy_eV_per_atom": -1.8, "structure_is_from": "the Materials Project"}, {"formula": "InBr", "space_group": "Cmcm", "share_of_atoms": 0.333, "formation_energy_eV_per_atom": -0.741, "structure_is_from": "the Materials Project"}, {"formula": "Pb2InBr5", "space_group": "P2_1/c", "share_of_atoms": 0.267, "formation_energy_eV_per_atom": -0.985, "structure_is_by_analogy": true}], "energy_above_that_mixture_meV_per_atom": 53}, "structure": {"cell": {"a": 8.569, "c": 22.84}, "sites": [["Na", "9d", 0.5, 0, 0.5], ["Pb", "3b", 0, 0, 0.5], ["In", "9e", 0.5, 0, 0], ["Br", "6c", 0, 0, 0.2383], ["Br", "18h", 0.1629, 0.8371, 0.0933]], "relaxed_in": "r²SCAN+rVV10", "before_relaxation": {"source": "a calculated one from the Alexandria database", "space_group": "R-3m", "cell": {"a": 8.837, "c": 23.014}, "sites": [["Na", "9d", 0.5, 0, 0.5], ["Pb", "3b", 0, 0, 0.5], ["In", "9e", 0.5, 0, 0], ["Br", "6c", 0, 0, 0.2394], ["Br", "18h", 0.1659, 0.8341, 0.0938]]}}, "notes_on_the_results": {"notes": ["Through its 6 Br, Na shares edges with 4 Na, 2 Pb and 4 In, and corners with 6 In. Through its 6 Br, Pb shares edges with 6 Na and 6 In. Through its 6 Br, In shares edges with 4 Na, 2 Pb and 4 In, and corners with 6 Na.", "No moments survive from a start with parallel spins.", "The band gap is indirect, from the zone-boundary point k = (0, 0, 1.5) to Γ. The least direct gap lies at a point near k = (0, 0, 1.2). Here k is in the reciprocal axes of the conventional cell."], "on_the_method": {"known_error": "On compounds with a large volume per atom in our tests, it missed measured formation enthalpies by 0.06 eV per atom and volumes by 1.7% on average. Its competing phases and elements may have used any of our builds. Put on one zero, their energies agreed within 0.13 meV per atom in nine of ten, but about one magnetic run in fifty ended in another state."}}, "run_times": {"relaxation_and_ground_state": ["The learned potential PET-MAD, first guess at the structure, which DFT may not use (15 atoms): 14 s on 4 vCPUs (Intel Xeon).", "r²SCAN+rVV10 single point, 2 runs (15 atoms): 8 s (16 k-points) and 18 s (25 k-points, spin-polarised) on 4 vCPUs (Intel Xeon).", "r²SCAN+rVV10 relaxation, 2 runs (15 atoms): 6 s (108 k-points, 2 steps) and 7 s (25 k-points, 6 steps) on 16 vCPUs (AMD EPYC).", "r²SCAN+rVV10 single point with band energies, 2 runs (15 atoms, 25 k-points): 8 s (bands at 24 k-points) and 11 s (bands at 36 k-points) on 16 vCPUs.", "r²SCAN+rVV10 single point with band energies (15 atoms, 25 k-points, bands at 11 k-points): 13 s on 4 vCPUs (Intel Xeon).", "r²SCAN+rVV10+SOC single point with band energies (15 atoms, 16 k-points, bands at 11 k-points): 14 s on 16 vCPUs (Intel Xeon).", "Together these used 16 vCPU-minutes."]}}